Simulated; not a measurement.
{"material": "amorphous Nb₀.₉Ga₀.₁O₂.₄ on monolayer WS₂", "family": "amorphous insulators on monolayer channels", "design": {"channel": "WS2", "host": "Nb", "guest": "Ga", "share": 0.1, "nitrogen": 0}, "what": "one periodic stack of amorphous Nb₀.₉Ga₀.₁O₂.₄ and monolayer WS₂, with two interfaces", "formula": "Ga3Nb29W12H8O81S24", "method": "A stack is periodic, with one perfect trigonal prismatic sheet of 12 formula units between the two faces of a film of the insulator. The film was melted and quenched alone by the learned potential PET-MAD, with every mass set to 25 u, and four hydrogens on each face, which extra anions balance (two H₂O in an oxide). Restraints kept it within 21 Å, the anions apart, and each hydrogen on an anion near its face. That potential, with D3's dispersion, laid the sheet on the film and set the stack's height. Then r²SCAN+rVV10 relaxed its atoms for up to about eight steps at Γ, and r²SCAN at one other k-point lined up the sheet and the film's middle by the potentials at their atoms. The insulator's edges are medians over 6 cells of the glass alone, which PET-MAD quenched and r²SCAN relaxed. They are from PBE0 with 1/ε∞ of exact exchange, in one snapshot of PET-MAD's zero-point and 300 K vibrations. The sheet is cut from the 2H crystal, as r²SCAN+rVV10 relaxes that. Its edges are the free sheet's in HSE06, each moved as spin–orbit coupling moves r²SCAN's. The code is our DFT code, but for the crystal, the spin–orbit shifts and the glass's ε∞, which are VASP's.", "check_against_measurements": {"summary": "This method failed its check, against 20 barriers for holes by photoemission on MoS₂ and WS₂ of one or more layers. A change of insulator was 1.31 eV off (root mean square), where 0.5 was allowed and predicting no change gives 1.28. The values were 1.0 eV off, and the worst, one each of TiO₂ and ZnO, 2.5 eV. Three changes of channel on silica were 0.95 eV off, against 0.57. Six conduction edges by internal photoemission were from 0.4 eV too low to 1.4 eV too high. These figures are from before hydrogen was tethered to the anions in the melt. The channel's gap, which the barrier for electrons subtracts, is unchecked, as are the density, the permittivity and the bonds.", "properties": {}}, "caveats": ["The barriers rest on the dipoles of the film's faces, which the potential and the assumed amount of hydrogen set, and the standard errors leave that out. The potential feels no long-range field, and nothing keeps a film unpolarised. So a stack's barriers are for the film's middle, between faces whose own can differ by 2 eV. An insulator that is grown on a sheet may meet it quite differently, and its screening of the sheet's gap isn't included.", "A stack has a gap if r²SCAN gives it over 0.3 eV at its one k-point. The others are averaged in, and the mean is unsound if they are the majority.", "By our own rule, a cell is partly crystallised if its cations' strongest Bragg peak is over half a perfect crystal's. Glassy ones have 0.15 to 0.4 of it, and some lie between.", "The hybrid's gaps of these glasses can miss those of real films by about 2 eV either way. Silica's is 9.9 eV against a measured 8.9 (Afanas'ev and Stesmans, 2000).", "The quick quench leaves defects in some films, such as molecules of water, or silicon with under four anions."], "this_stack": {"electron_barrier_ev": -0.016, "hole_barrier_ev": 3.334, "r2scan_gap_at_one_k_point_ev": 1.608}, "mean_of_all_stacks": {"electron_barrier_ev": -0.02, "hole_barrier_ev": 3.338, "percent_with_a_gap": 100.0}, "partly_crystallised": false, "strongest_bragg_peak_of_the_cations": 0.287, "closest_pair_across_without_hydrogen": {"atoms": "S–O", "angstrom": 2.99}, "hydrogens_on_no_anion": 0, "oxygens_with_two_or_more_hydrogens": 2, "quench_ps": 14.1, "structure_from_learned_potential": {"lattice_angstrom": [[10.97, 0.0, 0.0], [-5.485, 9.5, 0.0], [0.0, 0.0, 23.722]], "sites_fractional": [["W", 0.1637, 0.6454, 0.0686], ["S", 0.8302, 0.3113, 0.0026], ["S", 0.832, 0.3135, 0.1344], ["W", 0.3308, 0.9784, 0.0693], ["S", 0.9982, 0.6463, 0.0025], ["S", 0.9969, 0.6457, 0.134], ["W", 0.165, 0.1462, 0.0683], ["S", 0.8316, 0.8131, 0.0035], ["S", 0.8306, 0.8118, 0.1342], ["W", 0.3303, 0.4781, 0.068], ["S", 0.9978, 0.1458, 0.0025], ["S", 0.9984, 0.1467, 0.1336], ["W", 0.4976, 0.8123, 0.0684], ["S", 0.1645, 0.4797, 0.0022], ["S", 0.1648, 0.4796, 0.1342], ["W", 0.4979, 0.3124, 0.0685], ["S", 0.1653, 0.9788, 0.003], ["S", 0.164, 0.979, 0.1343], ["W", 0.664, 0.6446, 0.0683], ["S", 0.3321, 0.3123, 0.0022], ["S", 0.3317, 0.3134, 0.1342], ["W", 0.8308, 0.9796, 0.0687], ["S", 0.4978, 0.6454, 0.0024], ["S", 0.4966, 0.6452, 0.1333], ["W", 0.6651, 0.1454, 0.0693], ["S", 0.331, 0.8125, 0.0029], ["S", 0.3307, 0.8114, 0.1346], ["W", 0.8309, 0.479, 0.0681], ["S", 0.498, 0.1441, 0.0043], ["S", 0.498, 0.1463, 0.135], ["W", 0.9981, 0.8121, 0.0685], ["S", 0.6636, 0.4783, 0.0023], ["S", 0.6645, 0.4788, 0.134], ["W", 0.998, 0.3129, 0.0682], ["S", 0.6641, 0.9791, 0.0029], ["S", 0.6636, 0.978, 0.1347], ["O", 0.6908, 0.9708, 0.6451], ["O", 0.0801, 0.4856, 0.4548], ["O", 0.9042, 0.1718, 0.3323], ["O", 0.1834, 0.0659, 0.4442], ["O", 0.4785, 0.7535, 0.2624], ["Nb", 0.0285, 0.5873, 0.5117], ["Nb", 0.8977, 0.2501, 0.5789], ["O", 0.1886, 0.6122, 0.8356], ["O", 0.4542, 0.9007, 0.5805], ["O", 0.1238, 0.6287, 0.5781], ["O", 0.4242, 0.4334, 0.6689], ["O", 0.9534, 0.4465, 0.3476], ["Nb", 0.498, 0.0968, 0.5869], ["O", 0.7004, 0.5507, 0.6942], ["O", 0.6539, 0.6153, 0.4652], ["O", 0.1467, 0.2052, 0.6697], ["Nb", 0.323, 0.2356, 0.6778], ["Nb", 0.5352, 0.1292, 0.3439], ["Nb", 0.5696, 0.8153, 0.3518], ["O", 0.8344, 0.2497, 0.4351], ["O", 0.456, 0.8063, 0.4227], ["O", 0.1379, 0.8474, 0.3456], ["O", 0.1798, 0.504, 0.6785], ["O", 0.4195, 0.3116, 0.4449], ["O", 0.954, 0.8185, 0.6388], ["O", 0.2506, 0.7468, 0.7397], ["O", 0.3747, 0.2682, 0.7543], ["O", 0.7144, 0.9162, 0.404], ["O", 0.2239, 0.659, 0.3586], ["Nb", 0.9893, 0.174, 0.7264], ["O", 0.6699, 0.284, 0.3023], ["O", 0.5895, 0.0583, 0.4967], ["Ga", 0.2166, 0.5374, 0.6038], ["O", 0.7371, 0.8681, 0.3045], ["O", 0.6418, 0.7031, 0.7698], ["Nb", 0.408, 0.924, 0.4741], ["O", 0.4463, 0.6997, 0.871], ["Nb", 0.2799, 0.6095, 0.4252], ["O", 0.8853, 0.1044, 0.5359], ["O", 0.6315, 0.5374, 0.5753], ["Nb", 0.5522, 0.6168, 0.7015], ["O", 0.9936, 0.5161, 0.7657], ["O", 0.3819, 0.1804, 0.6095], ["O", 0.9876, 0.1285, 0.4247], ["O", 0.155, 0.1328, 0.5434], ["O", 0.9049, 0.8653, 0.5097], ["O", 0.454, 0.6166, 0.3594], ["Nb", 0.3642, 0.9493, 0.7443], ["O", 0.6178, 0.258, 0.4062], ["O", 0.9742, 0.7324, 0.7507], ["Nb", 0.3494, 0.2122, 0.5131], ["O", 0.473, 0.1171, 0.7901], ["O", 0.2365, 0.0045, 0.7039], ["O", 0.6899, 0.4318, 0.7944], ["O", 0.3823, 0.5262, 0.4594], ["O", 0.0435, 0.7319, 0.4635], ["Nb", 0.0695, 0.6587, 0.3183], ["O", 0.3788, 0.5586, 0.7672], ["O", 0.6913, 0.1873, 0.6058], ["O", 0.4978, 0.2322, 0.891], ["Nb", 0.8231, 0.4807, 0.7274], ["Nb", 0.742, 0.4481, 0.3541], ["Nb", 0.2023, 0.5331, 0.7538], ["O", 0.3823, 0.0079, 0.4108], ["O", 0.5384, 0.9469, 0.7435], ["O", 0.1266, 0.6666, 0.2502], ["Nb", 0.9857, 0.318, 0.3903], ["Nb", 0.5075, 0.2975, 0.815], ["Nb", 0.6778, 0.0944, 0.6965], ["O", 0.3682, 0.0921, 0.3117], ["O", 0.5531, 0.2576, 0.5281], ["O", 0.8073, 0.1131, 0.7557], ["Ga", 0.0388, 0.8935, 0.7063], ["O", 0.2908, 0.2524, 0.3489], ["Nb", 0.0076, 0.0525, 0.4938], ["Nb", 0.5233, 0.5722, 0.5257], ["O", 0.7113, 0.6909, 0.8836], ["O", 0.8648, 0.6053, 0.3116], ["Nb", 0.8802, 0.9953, 0.3538], ["O", 0.6237, 0.7777, 0.5388], ["O", 0.7315, 0.2934, 0.7123], ["O", 0.6045, 0.602, 0.2437], ["O", 0.6795, 0.7289, 0.6429], ["O", 0.8899, 0.8258, 0.3971], ["O", 0.2609, 0.7212, 0.4869], ["O", 0.1021, 0.3298, 0.7715], ["O", 0.9637, 0.6878, 0.8687], ["Nb", 0.8115, 0.6394, 0.6187], ["O", 0.0563, 0.0252, 0.3261], ["O", 0.5488, 0.9715, 0.3279], ["Nb", 0.2101, 0.0377, 0.3656], ["O", 0.5795, 0.4648, 0.3517], ["Nb", 0.54, 0.6268, 0.8397], ["O", 0.9878, 0.0093, 0.7423], ["O", 0.8126, 0.5161, 0.4277], ["Nb", 0.3936, 0.4155, 0.3867], ["O", 0.3348, 0.0141, 0.5256], ["Ga", 0.6956, 0.2617, 0.4787], ["Nb", 0.5539, 0.8071, 0.606], ["Nb", 0.0856, 0.716, 0.8092], ["O", 0.8796, 0.6223, 0.5438], ["O", 0.1994, 0.4107, 0.3855], ["O", 0.8913, 0.5339, 0.6512], ["O", 0.4576, 0.4305, 0.8487], ["O", 0.9058, 0.2159, 0.6603], ["O", 0.3914, 0.6147, 0.5749], ["O", 0.2315, 0.8989, 0.8136], ["Nb", 0.8549, 0.7091, 0.4561], ["O", 0.3759, 0.3758, 0.5444], ["O", 0.483, 0.0629, 0.671], ["O", 0.0866, 0.3655, 0.5744], ["O", 0.861, 0.3722, 0.5295], ["O", 0.4588, 0.7123, 0.6747], ["H", 0.6959, 0.6734, 0.2308], ["H", 0.5092, 0.6859, 0.2505], ["H", 0.3771, 0.7066, 0.2598], ["H", 0.6213, 0.5734, 0.2802], ["H", 0.2827, 0.659, 0.8545], ["H", 0.4823, 0.1383, 0.8945], ["H", 0.8722, 0.6827, 0.8735], ["H", 0.7368, 0.7493, 0.917]]}, "structure_after_r2scan": {"lattice_angstrom": [[10.97, 0.0, 0.0], [-5.485, 9.5, 0.0], [0.0, 0.0, 23.722]], "sites_fractional": [["W", 0.1237, 0.5945, 0.0732], ["S", 0.7905, 0.2613, 0.0069], ["S", 0.7904, 0.2615, 0.1394], ["W", 0.2904, 0.9275, 0.0734], ["S", 0.9572, 0.5949, 0.007], ["S", 0.9563, 0.5935, 0.1391], ["W", 0.1239, 0.0944, 0.0735], ["S", 0.791, 0.7625, 0.0087], ["S", 0.791, 0.7619, 0.1395], ["W", 0.2899, 0.4273, 0.0729], ["S", 0.9573, 0.0948, 0.0074], ["S", 0.9576, 0.0955, 0.1398], ["W", 0.4574, 0.7618, 0.073], ["S", 0.1236, 0.4279, 0.0069], ["S", 0.1239, 0.4281, 0.1394], ["W", 0.4575, 0.2618, 0.0731], ["S", 0.124, 0.9279, 0.0072], ["S", 0.1245, 0.9278, 0.1399], ["W", 0.6233, 0.5939, 0.0737], ["S", 0.2901, 0.2605, 0.0069], ["S", 0.2909, 0.2614, 0.1394], ["W", 0.7906, 0.9294, 0.0738], ["S", 0.4574, 0.5944, 0.007], ["S", 0.4556, 0.5941, 0.1387], ["W", 0.6241, 0.0947, 0.0732], ["S", 0.2903, 0.7613, 0.0068], ["S", 0.2908, 0.7611, 0.1394], ["W", 0.79, 0.428, 0.073], ["S", 0.457, 0.0942, 0.0073], ["S", 0.4573, 0.0949, 0.1394], ["W", 0.9582, 0.7614, 0.0736], ["S", 0.6237, 0.4289, 0.0069], ["S", 0.6236, 0.4273, 0.1396], ["W", 0.9572, 0.2615, 0.0733], ["S", 0.6244, 0.9284, 0.007], ["S", 0.6235, 0.9284, 0.1396], ["O", 0.7061, 0.989, 0.6403], ["O", 0.0917, 0.4947, 0.4528], ["O", 0.9077, 0.1874, 0.3301], ["O", 0.1911, 0.0752, 0.4393], ["O", 0.4874, 0.7617, 0.2618], ["Nb", 0.0405, 0.597, 0.5086], ["Nb", 0.9148, 0.2572, 0.5736], ["O", 0.2067, 0.6269, 0.8333], ["O", 0.4645, 0.92, 0.5806], ["O", 0.1371, 0.6373, 0.5744], ["O", 0.4389, 0.4484, 0.6648], ["O", 0.9505, 0.4612, 0.3504], ["Nb", 0.5161, 0.1172, 0.5832], ["O", 0.7162, 0.5713, 0.6885], ["O", 0.6656, 0.6415, 0.4571], ["O", 0.1669, 0.2205, 0.6714], ["Nb", 0.3436, 0.2488, 0.6762], ["Nb", 0.5445, 0.1437, 0.3395], ["Nb", 0.5797, 0.8318, 0.3508], ["O", 0.8397, 0.2642, 0.435], ["O", 0.4662, 0.8212, 0.4214], ["O", 0.1483, 0.866, 0.3426], ["O", 0.1936, 0.5202, 0.6756], ["O", 0.4236, 0.3267, 0.4458], ["O", 0.9673, 0.8436, 0.6377], ["O", 0.2665, 0.763, 0.7379], ["O", 0.4149, 0.2854, 0.7489], ["O", 0.7234, 0.9445, 0.4028], ["O", 0.2301, 0.6739, 0.3553], ["Nb", 0.003, 0.1882, 0.7244], ["O", 0.6815, 0.3057, 0.3027], ["O", 0.5972, 0.0786, 0.4956], ["Ga", 0.2291, 0.5449, 0.6007], ["O", 0.7483, 0.8717, 0.3078], ["O", 0.6527, 0.7065, 0.7678], ["Nb", 0.417, 0.9446, 0.4711], ["O", 0.4606, 0.6988, 0.8696], ["Nb", 0.2903, 0.6279, 0.421], ["O", 0.899, 0.1148, 0.5288], ["O", 0.655, 0.566, 0.5669], ["Nb", 0.5619, 0.6281, 0.6988], ["O", 0.0121, 0.5344, 0.7628], ["O", 0.3909, 0.195, 0.604], ["O", 0.0027, 0.1578, 0.4223], ["O", 0.16, 0.1475, 0.5349], ["O", 0.9116, 0.8717, 0.5202], ["O", 0.4592, 0.6312, 0.36], ["Nb", 0.3828, 0.9682, 0.7417], ["O", 0.6162, 0.2618, 0.4043], ["O", 0.9917, 0.7471, 0.7478], ["Nb", 0.3592, 0.2339, 0.5155], ["O", 0.4906, 0.1258, 0.7911], ["O", 0.2518, 0.0196, 0.7014], ["O", 0.7101, 0.4529, 0.789], ["O", 0.3871, 0.54, 0.4587], ["O", 0.0359, 0.7204, 0.4486], ["Nb", 0.0657, 0.6722, 0.3219], ["O", 0.391, 0.5669, 0.7639], ["O", 0.7105, 0.204, 0.6013], ["O", 0.5785, 0.2691, 0.8887], ["Nb", 0.8458, 0.5075, 0.7233], ["Nb", 0.7447, 0.4597, 0.3597], ["Nb", 0.2158, 0.5485, 0.7511], ["O", 0.3897, 0.0194, 0.4062], ["O", 0.552, 0.9628, 0.7343], ["O", 0.0973, 0.6688, 0.2515], ["Nb", 0.9919, 0.3328, 0.3907], ["Nb", 0.5387, 0.3112, 0.8163], ["Nb", 0.6982, 0.1198, 0.6903], ["O", 0.3791, 0.1115, 0.308], ["O", 0.5689, 0.28, 0.5276], ["O", 0.8186, 0.1286, 0.7514], ["Ga", 0.0553, 0.9112, 0.7058], ["O", 0.2989, 0.2682, 0.3476], ["Nb", 0.0138, 0.0491, 0.4843], ["Nb", 0.5362, 0.5958, 0.5205], ["O", 0.7213, 0.6849, 0.8802], ["O", 0.8673, 0.637, 0.3294], ["Nb", 0.8894, 0.0168, 0.3538], ["O", 0.6304, 0.7969, 0.5344], ["O", 0.7599, 0.3203, 0.7062], ["O", 0.6032, 0.6052, 0.2501], ["O", 0.6896, 0.7459, 0.6389], ["O", 0.9244, 0.8877, 0.4166], ["O", 0.2641, 0.7402, 0.4819], ["O", 0.1123, 0.3453, 0.7691], ["O", 0.9833, 0.7078, 0.8657], ["Nb", 0.8249, 0.6674, 0.6166], ["O", 0.0608, 0.0398, 0.3243], ["O", 0.5562, 0.9827, 0.3236], ["Nb", 0.219, 0.0545, 0.3616], ["O", 0.5805, 0.4735, 0.3525], ["Nb", 0.5503, 0.6241, 0.8373], ["O", 0.002, 0.0247, 0.7424], ["O", 0.7935, 0.5022, 0.438], ["Nb", 0.3979, 0.4296, 0.3863], ["O", 0.3452, 0.0318, 0.522], ["Ga", 0.7101, 0.296, 0.477], ["Nb", 0.5647, 0.8246, 0.6044], ["Nb", 0.1059, 0.7328, 0.8074], ["O", 0.9022, 0.6462, 0.5388], ["O", 0.2077, 0.4292, 0.3819], ["O", 0.9116, 0.566, 0.6473], ["O", 0.4634, 0.425, 0.8455], ["O", 0.9238, 0.2267, 0.6559], ["O", 0.4043, 0.6325, 0.5715], ["O", 0.248, 0.9155, 0.8109], ["Nb", 0.8662, 0.726, 0.4637], ["O", 0.3919, 0.3987, 0.5462], ["O", 0.5059, 0.1001, 0.6686], ["O", 0.1045, 0.3724, 0.5705], ["O", 0.8813, 0.391, 0.5294], ["O", 0.4701, 0.7262, 0.6717], ["H", 0.6977, 0.685, 0.2543], ["H", 0.5107, 0.6879, 0.2505], ["H", 0.3859, 0.7206, 0.2603], ["H", 0.5909, 0.5467, 0.283], ["H", 0.2989, 0.6677, 0.8535], ["H", 0.5426, 0.1859, 0.9123], ["H", 0.8867, 0.6906, 0.8707], ["H", 0.7413, 0.7346, 0.9159]]}, "definitions": "The barrier for holes is the channel's valence edge less the insulator's, and that for electrons is the insulator's conduction edge less the channel's. By our own rule, the glass's valence edge passes over one filled level for every 20 anions, which in oxides usually puts it 0.2 to 0.7 eV under the highest, and with nitrogen can put it further. Its conduction edge passes over up to as many empty levels that are spread over fewer than ten atoms.", "run_times": ["r²SCAN and HSE06 on the channel in our DFT code, 2 runs (3 to 12 atoms): 22 to 28 s each on 16 vCPUs (AMD EPYC, Intel Xeon).", "melt, quench and vibrations of the glass with PET-MAD, 6 runs (102 atoms): 2,081 to 2,597 s each on 4 vCPUs (AMD EPYC).", "r²SCAN relaxation of the glass in our DFT code, 6 runs (102 atoms): 242 to 1,016 s each on 16 vCPUs (AMD EPYC, Intel Xeon).", "levels of the glass in our DFT code, once with HSE06 and twice with dielectric-dependent PBE0, 6 runs (102 atoms): 358 to 429 s each on 16 vCPUs (AMD EPYC).", "melt and quench of the film with PET-MAD, 16 runs (121 atoms): 772 to 2,103 s each on 4 vCPUs (AMD EPYC, Intel Xeon).", "relaxation of the sheet on the film with PET-MAD and D3, 16 runs (157 atoms): 383 to 589 s each on 4 vCPUs (AMD EPYC, Intel Xeon).", "r²SCAN+rVV10 relaxation of the stack in our DFT code, 16 runs (157 atoms): 59 to 190 s each on 16 vCPUs (AMD EPYC, Intel Xeon)."]}